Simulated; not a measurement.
{"formula": "BaCeCuTe3", "space_group": "Cmcm", "property": "a calculation that gave no result", "of": {"calculation": "an absorption spectrum", "settings": {"gap": "HSE06", "wavelength": 589, "thickness": 500}}, "method": {"name": "an absorption spectrum, for the crystal as relaxed in r²SCAN+rVV10", "program": "dft"}, "notes": ["The remaining notes are on the crystal's structure and ground state.", "r²SCAN leaves the 4f electron of trivalent Ce at the Fermi level, which can make an insulator a metal. A partly filled 4f shell has several states in r²SCAN, and a calculation can end in one that is up to 0.1 eV per atom above the lowest.", "Beside the open 4f shell of trivalent Ce, Eu or Yb, the gap in r²SCAN+rVV10 usually opens at the 4f levels, and was 4 to 8 times too narrow in our tests on five oxides.", "r²SCAN+rVV10 can choose the wrong magnetic order, or give one to a crystal that really has none."], "caution": "The crystal's structure or ground state is in some doubt; see the notes after the results.", "structure": {"cell": {"a": 4.503, "b": 14.785, "c": 11.756}, "sites": [["Ba", "4c", 0, 0.2527, 0.25], ["Ce", "4a", 0, 0, 0], ["Cu", "4c", 0, 0.5338, 0.25], ["Te", "4c", 0, 0.931, 0.25], ["Te", "8f", 0, 0.359, 0.5699]], "relaxed_in": "r²SCAN+rVV10", "starting_structure": "a calculated one from the Open Quantum Materials Database"}, "ground_state": {"method": "r²SCAN+rVV10", "program": "dft", "energy_above_hull_meV_per_atom": 0, "magnetic_order": "antiferromagnetic", "kind_of_order_is_decided_in_this_method": false}, "notes_on_the_results": {"notes": ["The electrons settled in another state when the spectrum was calculated.", "The remaining notes are on the crystal's structure and ground state.", "The magnetic order is undecided, since the states that were compared may fill their orbitals differently."]}, "run_times": {"this_calculation": ["r²SCAN+rVV10 single point with independent-particle optics (12 atoms, 120 k-points, 1 k-point for the optics, 54 empty bands, spin-polarised): 2.9 min on 16 vCPUs (Intel Xeon)."]}}